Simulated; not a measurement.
{"formula": "Rb2Na4Co2O5", "space_group": "P4_2/mnm", "property": "phonon spectrum", "method": {"name": "harmonic phonons by finite displacements in r²SCAN+U", "program": "The DFT code for the forces and phonopy 4.13 for the interpolation, with our own scripts for the force constants and sums", "known_error": "In our tests of r²SCAN on magnetic insulators, mostly with a U, the highest optical frequency at Γ, without any longitudinal shift, was typically 1% from the measured one and at worst 35% (17 crystals), and the entropy, which lacks the spins' part, up to 22% too low (4)."}, "notes": ["The force constants are from frozen waves at 8 distinct wavevectors, on a superlattice that is at least 12 Å across.", "Its magnetic state has less symmetry than its space group, as has any distortion that comes with it, which can split modes, and where it makes two kinds of one named point, the softer is listed.", "The LO–TO splitting is from Born charges and ε∞ found by perturbation theory with PBEsol+U, on the crystal as relaxed in PBEsol+U, with a U of 3.32 eV on Co, so the longitudinal modes and the highest frequency are less sure than the rest.", "The optical frequencies at Γ are without the shift of the longitudinal modes.", "The sums over the modes are given whether or not the crystal survives to each temperature, and leave out anharmonicity, thermal expansion and the spins' part.", "An instability between the calculated wavevectors could be missed, as could a weak one to a uniform strain.", "The Debye temperature is that of a Debye spectrum with the same mean frequency, and can lie far from the usual one, which rests on the sound waves.", "The dispersion's lines are in the reciprocal axes of the conventional cell, and run from Γ up to the wave that doubles the primitive cell. A point with * is interpolated, which is least sure for the lowest branches, and can make a real mode imaginary. At ζ = 0 the longitudinal modes have their shift for that direction. The moments make some equivalent directions unlike. Each line is only one of those, and its indices don't say which.", "The remaining notes are on the crystal's structure and ground state.", "In our tests on oxides, the gap in r²SCAN with a U missed measured ones by 0.5 eV on average, and was about as often too wide as too narrow.", "r²SCAN+U can choose the wrong magnetic order, or give one to a crystal that really has none."], "caution": "Some of these results are doubtful; see the notes after them.", "structure": {"cell": {"a": 6.44, "c": 10.134}, "sites": [["Rb", "4f", 0.304, 0.304, 0], ["Na", "4d", 0, 0.5, 0.25], ["Na", "4e", 0, 0, 0.2234], ["Co", "4g", 0.2098, 0.7902, 0], ["O", "2a", 0, 0, 0], ["O", "8j", 0.2213, 0.2213, 0.3322]], "relaxed_in": "r²SCAN+U (U = 2.3 eV on Co)", "starting_structure": "a measured one from the Crystallography Open Database"}, "values": {"has_imaginary_modes": null, "highest_frequency_cm-1": 698, "optical_frequencies_at_gamma_cm-1": [8, 9, 41, 53, 61, 61, 61, 61, 64, 77, 82, 82, 91, 99, 99, 107, 107, 115, 115, 117, 117, 120, 142, 142, 147, 150, 158, 170, 170, 171, 173, 178, 182, 182, 187, 199, 203, 203, 205, 205, 209, 209, 211, 211, 217, 217, 226, 226, 229, 240, 248, 250, 252, 263, 263, 274, 281, 282, 282, 283, 283, 298, 304, 340, 365, 568, 568, 612, 618, 618, 618, 653, 673, 673, 673], "highest_longitudinal_frequency_at_gamma_cm-1": 696, "frequencies_at_zone_boundary_cm-1": {"M": [16, 16, 31, 31, 59, 59, 69, 69, 73, 73, 83, 83, 84, 84, 113, 113, 118, 118, 120, 120, 124, 124, 134, 134, 144, 144, 146, 146, 162, 162, 166, 166, 176, 176, 177, 177, 177, 177, 179, 179, 181, 181, 204, 204, 208, 208, 209, 209, 211, 211, 233, 233, 246, 246, 246, 246, 249, 249, 283, 283, 287, 287, 300, 300, 305, 305, 349, 349, 572, 572, 618, 618, 623, 623, 633, 633, 679, 679], "X": [18, 18, 38, 38, 52, 52, 62, 62, 79, 79, 83, 83, 89, 89, 97, 97, 104, 104, 104, 104, 129, 129, 130, 130, 140, 140, 144, 144, 154, 154, 158, 158, 168, 168, 175, 175, 184, 184, 185, 185, 188, 188, 203, 203, 206, 206, 214, 214, 215, 215, 241, 241, 252, 252, 255, 255, 256, 256, 281, 281, 281, 281, 290, 290, 312, 312, 349, 349, 587, 587, 614, 614, 619, 619, 645, 645, 679, 679], "Z": [23, 23, 39, 39, 40, 40, 50, 50, 67, 67, 70, 70, 76, 76, 79, 79, 95, 95, 106, 106, 115, 115, 120, 120, 128, 128, 153, 153, 157, 157, 166, 166, 175, 175, 182, 182, 189, 189, 195, 195, 202, 202, 204, 204, 210, 210, 211, 211, 217, 217, 228, 228, 255, 255, 262, 262, 270, 270, 276, 276, 278, 278, 287, 287, 296, 296, 376, 376, 567, 567, 620, 620, 630, 630, 673, 673, 696, 696], "A": [32, 32, 39, 39, 53, 53, 73, 73, 73, 73, 80, 80, 84, 84, 110, 110, 118, 118, 118, 118, 124, 124, 141, 141, 143, 143, 147, 147, 164, 164, 166, 166, 169, 169, 171, 171, 180, 180, 181, 181, 188, 188, 207, 207, 208, 208, 209, 209, 214, 214, 228, 228, 243, 243, 246, 246, 248, 248, 281, 281, 286, 286, 295, 295, 304, 304, 356, 356, 570, 570, 612, 612, 625, 625, 640, 640, 679, 679], "R": [34, 34, 42, 42, 58, 58, 65, 65, 69, 69, 78, 78, 91, 91, 99, 99, 100, 100, 113, 113, 127, 127, 130, 130, 136, 136, 146, 146, 148, 148, 160, 160, 175, 175, 177, 177, 178, 178, 192, 192, 195, 195, 203, 203, 204, 204, 209, 209, 218, 218, 222, 222, 256, 256, 257, 257, 269, 269, 271, 271, 284, 284, 293, 293, 298, 298, 358, 358, 577, 577, 615, 615, 630, 630, 647, 647, 679, 679]}, "dispersion_cm-1": {"(ζ, 0, 0)": {"ζ = 0": [0, 0, 0, 8, 9, 41, 53, 61, 61, 61, 61, 64, 77, 82, 82, 91, 99, 103, 107, 107, 115, 117, 117, 120, 125, 142, 142, 147, 150, 158, 170, 171, 173, 178, 182, 182, 184, 187, 199, 203, 204, 205, 205, 209, 209, 211, 211, 217, 219, 226, 229, 234, 240, 248, 250, 252, 263, 271, 274, 281, 282, 283, 283, 298, 304, 315, 340, 365, 568, 594, 612, 618, 618, 618, 653, 673, 673, 675], "ζ = 1/4*": [13, 15, 23, 36, 38, 49, 57, 66, 71, 72, 74, 76, 80, 81, 88, 94, 99, 100, 102, 110, 115, 120, 124, 127, 132, 140, 145, 145, 151, 153, 168, 170, 174, 174, 177, 177, 178, 186, 192, 195, 196, 198, 201, 204, 209, 210, 214, 217, 220, 232, 232, 235, 243, 250, 250, 252, 260, 262, 273, 278, 282, 284, 291, 296, 307, 314, 342, 360, 575, 593, 612, 616, 616, 626, 637, 664, 676, 678], "ζ = 1/2": [18, 18, 38, 38, 52, 52, 62, 62, 79, 79, 83, 83, 89, 89, 97, 97, 104, 104, 104, 104, 129, 129, 130, 130, 140, 140, 144, 144, 154, 154, 158, 158, 168, 168, 175, 175, 184, 184, 185, 185, 188, 188, 203, 203, 206, 206, 214, 214, 215, 215, 241, 241, 252, 252, 255, 255, 256, 256, 281, 281, 281, 281, 290, 290, 312, 312, 349, 349, 587, 587, 614, 614, 619, 619, 645, 645, 679, 679]}, "(ζ, ζ, 0)": {"ζ = 0": [0, 0, 0, 8, 9, 41, 53, 61, 61, 61, 61, 64, 77, 82, 82, 91, 99, 103, 107, 107, 115, 117, 117, 120, 125, 142, 142, 147, 150, 158, 170, 171, 173, 178, 182, 182, 184, 187, 199, 203, 204, 205, 205, 209, 209, 211, 211, 217, 219, 226, 229, 234, 240, 248, 250, 252, 263, 271, 274, 281, 282, 283, 283, 298, 304, 315, 340, 365, 568, 594, 612, 618, 618, 618, 653, 673, 673, 675], "ζ = 1/4*": [15, 15, 30, 39, 45, 46, 69, 70, 74, 75, 79, 83, 84, 86, 89, 93, 105, 108, 112, 113, 114, 122, 127, 134, 135, 138, 148, 148, 150, 154, 158, 160, 173, 174, 177, 178, 179, 189, 191, 192, 193, 197, 197, 203, 209, 210, 211, 216, 219, 228, 232, 233, 238, 251, 251, 255, 258, 259, 274, 281, 281, 287, 288, 298, 301, 319, 343, 357, 571, 591, 613, 616, 620, 626, 629, 657, 677, 680], "ζ = 1/2": [16, 16, 31, 31, 59, 59, 69, 69, 73, 73, 83, 83, 84, 84, 113, 113, 118, 118, 120, 120, 124, 124, 134, 134, 144, 144, 146, 146, 162, 162, 166, 166, 176, 176, 177, 177, 177, 177, 179, 179, 181, 181, 204, 204, 208, 208, 209, 209, 211, 211, 233, 233, 246, 246, 246, 246, 249, 249, 283, 283, 287, 287, 300, 300, 305, 305, 349, 349, 572, 572, 618, 618, 623, 623, 633, 633, 679, 679]}, "(0, 0, ζ)": {"ζ = 0": [0, 0, 0, 8, 9, 53, 61, 61, 61, 61, 64, 69, 77, 82, 82, 91, 99, 99, 107, 107, 115, 115, 117, 117, 120, 142, 142, 147, 153, 158, 170, 170, 171, 173, 178, 182, 182, 187, 199, 203, 203, 205, 209, 209, 209, 211, 211, 217, 217, 226, 226, 229, 248, 250, 252, 263, 263, 264, 274, 281, 282, 282, 283, 283, 298, 304, 365, 374, 568, 568, 618, 618, 618, 653, 673, 673, 673, 696], "ζ = 1/4*": [12, 12, 27, 27, 32, 49, 49, 53, 65, 69, 69, 69, 75, 79, 79, 87, 97, 97, 106, 106, 115, 115, 119, 119, 122, 138, 145, 145, 157, 166, 166, 169, 172, 177, 177, 182, 182, 185, 199, 201, 203, 203, 204, 209, 210, 211, 211, 216, 217, 217, 227, 227, 253, 254, 258, 262, 262, 268, 277, 278, 279, 279, 286, 286, 297, 300, 370, 375, 568, 568, 619, 619, 622, 642, 673, 673, 685, 697], "ζ = 1/2": [23, 23, 39, 39, 40, 40, 50, 50, 67, 67, 70, 70, 76, 76, 79, 79, 95, 95, 106, 106, 115, 115, 120, 120, 128, 128, 153, 153, 157, 157, 166, 166, 175, 175, 182, 182, 189, 189, 195, 195, 202, 202, 204, 204, 210, 210, 211, 211, 217, 217, 228, 228, 255, 255, 262, 262, 270, 270, 276, 276, 278, 278, 287, 287, 296, 296, 376, 376, 567, 567, 620, 620, 630, 630, 673, 673, 696, 696]}}, "density_of_states": {"bin_width_cm-1": 40, "percent_of_modes": [4, 11, 12, 12, 15, 13, 10, 8, 2, 1, 0, 0, 0, 0, 3, 6, 4, 1]}, "mean_frequency_cm-1": 230, "mean_frequency_by_element_cm-1": {"Rb": 79, "Na": 192, "Co": 205, "O": 331}, "debye_temperature_of_the_mean_frequency_K": 442, "widest_gap_cm-1": 191, "branch_groups": [{"branches": 66, "range_cm-1": [0, 320], "kinetic_energy_percent": {"Na": 35, "O": 30, "Rb": 18, "Co": 16}}, {"branches": 2, "range_cm-1": [340, 376], "kinetic_energy_percent": {"O": 61, "Na": 39}}, {"branches": 2, "range_cm-1": [567, 594], "kinetic_energy_percent": {"O": 89, "Co": 11}}, {"branches": 8, "range_cm-1": [612, 698], "kinetic_energy_percent": {"O": 87, "Co": 13}}], "zero_point_energy_meV_per_atom": 42.8, "vibrational_free_energy_meV_per_atom": {"50 K": 42, "100 K": 38, "200 K": 21, "298 K": -6, "600 K": -130, "1000 K": -352}, "vibrational_entropy_J_per_K_mol_atoms": {"50 K": 4.0, "100 K": 10.8, "200 K": 22.4, "298 K": 30.7, "600 K": 46.9, "1000 K": 59.3}, "isochoric_heat_capacity_J_per_K_mol_atoms": {"50 K": 6.4, "100 K": 13.5, "200 K": 19.5, "298 K": 21.9, "600 K": 24.0, "1000 K": 24.6}, "isochoric_specific_heat_at_298_K_J_per_g_K": 0.617, "mean_on_site_force_constant_N_per_m": {"Rb": 43, "Na": 57, "Co": 236, "O": 142}, "rms_displacement_along_one_axis_at_298_K_Å": null, "rms_displacement_along_one_axis_at_0_K_Å": null, "rms_displacement_by_axis_at_298_K_Å": null}, "ground_state": {"method": "r²SCAN+U", "program": "dft", "energy_above_hull_meV_per_atom": 0, "magnetic_order": "antiferromagnetic"}, "notes_on_the_results": {"notes": ["The mode of 8 cm⁻¹ at Γ is within the calculation's noise of zero, and so might be imaginary.", "The zone's boundary is listed only where a wave doubles the cell. The softest mode there has 70% of its kinetic energy on Rb, 14% on Co and 11% on Na, and moves the atoms mostly along c. Rb moves furthest.", "A mode at Γ or on the zone's boundary is too soft, beside the calculation's noise, to be sure of its frequency or that it's real, so the displacements are unsettled and may be far off, and the sums at 50 to 200 K are less sure than the rest.", "The forces are those of its calculated antiferromagnetic order at 0 K."]}, "run_times": {"this_property": ["r²SCAN+U single point, 105 runs (spin-polarised): from 32 s (26 atoms, 64 k-points) to 3.7 min (52 atoms, 32 k-points) on 16 vCPUs (AMD EPYC), summing to 3.2 h.", "PBEsol+U single point, 2 runs (26 atoms, 36 k-points, spin-polarised): 33 to 38 s each on 4 vCPUs (AMD EPYC).", "PBEsol+U single point (26 atoms, 96 k-points, spin-polarised): 23 s on 16 vCPUs (AMD EPYC).", "PBEsol+U search for the lowest filling of the orbitals (26 atoms, 8 k-points, spin-polarised, light settings): 51 s on 4 vCPUs (AMD EPYC).", "PBEsol+U relaxation (26 atoms, 36 k-points, spin-polarised, 6 steps): 28 s on 16 vCPUs (AMD EPYC).", "PBEsol+U single point with band energies, 2 runs (26 atoms, 96 k-points, spin-polarised): 26 s (bands at 5 k-points) and 34 s (bands at 38 k-points) on 16 vCPUs (AMD EPYC).", "PBEsol+U DFPT permittivity and Born charges with their ground state (26 atoms, 36 k-points, further k-points of its own for the field's response, spin-polarised): 1.8 min on 16 vCPUs (AMD EPYC).", "phonopy, phonon spectrum and thermal properties from given force constants (26 atoms): 5 s on 4 vCPUs (AMD EPYC).", "phonopy, phonon density of states from given force constants (26 atoms): 3 s on 4 vCPUs (AMD EPYC).", "phonopy, phonon dispersion from given force constants (26 atoms): 2 s on 4 vCPUs (AMD EPYC).", "Together these used 53 vCPU-hours."]}}